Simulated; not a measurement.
{"formula": "Au2CuAl", "space_group": "Fm-3m", "property": "orbital make-up of the electronic states", "method": {"name": "r²SCAN, with Löwdin's projections of the states", "program": "our DFT code", "known_error": "In our tests on 61 crystals, our DFT code and VASP agreed within 0.05 eV on a centre and 1 point on a share nine times in ten, but another choice of orbitals often changes a share by 10 to 60% of itself, and typically moves a centre by 0.1 eV, or by 0.3 for an early metal's d and 0.7 for a metal's p."}, "notes": ["Our DFT code projects the states on free atoms' orbitals, made orthogonal by Löwdin's method, and our own script averages over energy, so counts and shares are approximate.", "A shell's centre is the mean energy of the middle 80% of its filled states, over all its element's atoms, and its marks are the means around their 10% and 90% points. Its count includes its share of the bonds, so a formally empty shell has one too.", "Energies are from the Fermi level, and states are counted down to −12 eV, or −17 for Al 3p. A shell may have gaps between its marks, so its centre is a mean and needn't be a level. Weight in a distant band can pull a mark far out, and the centre too.", "Densities of states are of both spins, and are converged to about 5%, except beside narrow peaks and in dips. Those at the Fermi level are averaged over about 0.1 eV, so beside a steep edge they take in its tail.", "These states are calculated without spin–orbit coupling, which would split Au 5d."], "caution": "Some of these results are doubtful; see the notes after them.", "structure": {"cell": {"a": 6.23}, "sites": [["Au", "8c", 0.25, 0.25, 0.25], ["Cu", "4a", 0, 0, 0], ["Al", "4b", 0.5, 0.5, 0.5]], "relaxed_in": "r²SCAN", "starting_structure": "a calculated one from the Open Quantum Materials Database"}, "values": {"filled_shells": {"Au 5d": {"electrons_per_atom": 9.7, "centre_eV": -5.52, "lower_mark_eV": -7.1, "upper_mark_eV": -3.3}, "Cu 3d": {"electrons_per_atom": 9.8, "centre_eV": -2.83, "lower_mark_eV": -4.8, "upper_mark_eV": -2.2}, "Al 3p": {"electrons_per_atom": 2.7, "centre_eV": -4.47, "lower_mark_eV": -8.1, "upper_mark_eV": -0.7}}, "states_at_the_fermi_level_per_eV_per_atom": 0.25, "mean_states_per_eV_per_atom_in_ranges_from_the_fermi_level": {"−1.5 to 0 eV": 0.3, "−0.3 to 0 eV": 0.26, "0 to 0.3 eV": 0.24, "0 to 1.5 eV": 0.22}, "shares_at_the_fermi_level_percent": {"Al 3p": 35, "Au 5d": 15, "Cu 3d": 9, "the rest": 41}, "states_at_the_fermi_level_per_eV_per_atom_of_its_element": {"Au 5d": 0.074, "Cu 3d": 0.093, "Al 3p": 0.35}}, "ground_state": {"method": "r²SCAN", "program": "our DFT code", "energy_above_hull_meV_per_atom": 0, "magnetic_order": "none"}, "notes_on_the_results": {"notes": ["Within 1.5 eV of the Fermi level the density of states, per eV and atom and averaged over about 0.1 eV, is highest (0.37) at the lower end of that range. Within 1.5 eV of the Fermi level it is lowest (0.20) at +0.80 eV.", "The rest of the states lies in shells that aren't named, such as most elements' outer s, or in no orbital, as between the atoms. At the Fermi level it is so large that the named shells are a poor description. Most metals' empty p shells aren't projected on, so their neighbours' counts and shares take in part of that weight."]}, "run_times": {"this_property": ["Our DFT code, r²SCAN single point with density of states (4 atoms, 10×10×10 k-mesh, 18×18×18 k-mesh for the density of states): 12 s on 4 vCPUs (AMD EPYC)."]}}